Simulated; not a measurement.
{"film": "amorphous Si₂N₂O", "gas": "O₂", "method": "Plane-wave PAW DFT in VASP 6.6.1, at Γ, in fixed periodic cells with one neutral molecule or atom of the gas. The learned potential PET-MAD-S 1.6, with D3, proposed the sites and paths, and chose the optimiser's steps. It knows no spin, so it was shown N₂ in place of O₂. The search can therefore miss places where O₂ takes an electron from the film or reacts with it. Any structure here was then relaxed on r²SCAN+rVV10's own forces, with a cutoff of 400 eV and VASP's standard PAW datasets for most non-metals. Those settings also gave the vibrations, and leave multiple bonds such as N₂'s about 1% too long. Energies are single points at those structures, with more accurate datasets and a cutoff of 600 eV, in r²SCAN+rVV10, rev-vdW-DF2, PBE0-D3(BJ) and r²SCAN. The last lacks long-range dispersion, and any of them may prefer another site or path than the first's. O₂ is held in its triplet. Energies have no zero-point or thermal term, unless they say so.", "cells": "The film is modelled by 6 periodic cells, with no surface, which were chosen from 32 for a low energy, a wide gap and few dangling bonds. First the learned potential PET-MAD-S 1.6 quenched 1 from the melt at a median of about 60 K/ps, with springs to keep hot anions from pairing; learned NEP potentials quenched 5 from the melt at a median of about 4 K/ps and a chosen density, with springs against gas molecules, and the learned PET-MAD-S 1.6 annealed those. r²SCAN, in an earlier build of our DFT code, then aged each by keeping whichever of over 100 local disturbances lowered it, and r²SCAN+rVV10 relaxed it to zero stress. This case tried 5 of them, with their atoms relaxed again in VASP.", "check_against_measurements": "This case has no verdict of its own. r²SCAN+rVV10's medians, with zero-point energy, were compared with measurements by marks that were set beforehand. Plain, melt-quenched amorphous SiO₂ passes, against silica glass. For He, Ne, H₂, O₂, Ar and N₂ the barriers to diffusion are off by 0.11 eV (14%) on average, and the permeabilities, at 200 to 1,000 °C, by a factor of 5. With Kr too, the permeabilities' activation energies are off by 0.16 eV (19%). Ar's barriers are too high, and O₂'s and N₂'s too low. SiO₂ of ordinary density that was built by bond switching is too open: its permeabilities are about 30 times too high, and their activation energies just miss their mark of 25%. A looser set of four barriers to diffusion, whose real films may differ from these cells, is off by 44%, and misses its mark of 35%. He's in amorphous ZrSiO₄ is within 1%, and water's is too low by under 10% in SiO₂ and by about a quarter in porous SiCOH, but H₂'s in hydrogenated carbon is six times too high. Against membranes that probably have pores or defects, with no mark, the activation energies of He and H₂ in SiC:H are six to eight times too high, and in the most methylated SiCOH, He's is about 20% too high and CO₂'s a third of the measured one. So a deposited film may pass a gas far more easily than these cells do.", "known_errors": "These are of the barrier to permeation in r²SCAN+rVV10, with percentages of the values' mean size. A case's cells scatter by 0.42 eV (37%) on average, as a standard deviation, so a median of five is itself rough. In cells of 22 films, nearly all of light elements, eight k-points or single points in a second code (our DFT code) each moved it by under 0.01 eV (under 1%) on average. Relaxing at the final settings moved it by 0.02 eV (1%), mostly through one cell that fell by a fifth. In the learned potential, eight copies of the cell with one molecule lowered it by 0.04 eV (3%) on average, and by up to 0.12 eV, in the 20 that converged. A harder search from another seed gave the same value, to 0.03 eV, in 24 of 28 cells, a lower one in two, a higher one in one, and no path in one. ", "film_alone": {"atoms_in_a_cell": {"N": 44, "O": 22, "Si": 44}, "density_g_per_cm3": 2.83, "median_gap_at_Γ_eV": {"r²SCAN+rVV10": 3.74, "rev-vdW-DF2": 3.25, "PBE0-D3(BJ)": 5.47, "r²SCAN": 3.81}}, "definitions": "A cell's path is the lowest that was found on which the gas can go on without end, in any one direction, through the periodic film. A window is a narrow place between two voids, and a top is a maximum of the energy along a path. The barrier to permeation is the highest top's energy minus the free gas's, and is negative where the whole path lies below that. The barrier to diffusion is that top's energy minus the cell's lowest site's, for a gas that has come to equilibrium among the sites. The gas has to stay whole, with no new covalent bond, though it may bind to a metal's ion, and H₂O, NH₃, HF and H₂ to any cation. Nothing here includes pinholes, cracks, grain boundaries, pores wider than a cell or transport after a reaction, any of which can carry far more in a real film. The potential searched the windows, dropping any hop in which the gas reacts, and it alone shows that a path joins up. DFT converged those of its tops that could be the highest, and their rivals, and then relaxed to both sides of the highest. A ring is a loop of the film's bonds at that top. The gas is followed in straight lines from the top to the minima on both sides, and may cross the smallest ring well before or after the top, which counts only if that ring is still whole. A larger ring is also named if one was found around the gas at the top. A top's lowest vibration is taken for the one along the path, and is left out. The gas's vibrations are harmonic, with the film held. One whose force constant is negative or under 0.05 eV/Å² is listed as soft, and is raised to that wherever it's used. The film's strain energy is that of its atoms as they stand, with the gas taken away, minus the relaxed film's. Two of the film's atoms count as bonded up to 0.33 Å beyond their covalent radii's sum, but not a metal to a metal, Si or Ge, nor two cations that only share an edge. A bond is listed as broken or made only if their distance also changes by more than 0.5 Å.", "cells_with_a_value": 5, "doubts": ["Some of these results are doubtful; see the notes after them."], "median_barrier_to_permeation_eV": {"r²SCAN+rVV10": 3.38, "rev-vdW-DF2": 3.23, "PBE0-D3(BJ)": 3.73, "r²SCAN": 3.72}, "methods_with_dispersion_agree_on_that": {"on_the_sign": true, "spread_eV": 0.5, "as_a_percent_of_r²SCAN+rVV10's": 15}, "median_barrier_to_diffusion_eV": {"r²SCAN+rVV10": 3.08, "rev-vdW-DF2": 2.77, "PBE0-D3(BJ)": 3.23, "r²SCAN": 3.09}, "r²SCAN+rVV10's_medians_with_the_gas's_zero-point_energy_eV": {"permeation": 3.45, "diffusion": 3.09}, "rough_permeability": {"about": "By transition-state theory at each cell's highest top alone: (kT/h) × (q_top/q_gas) × exp(−E/kT) × L²/(3V) ÷ RT. E is the barrier to permeation with no zero-point energy, L the path's repeat and V the cell's volume. q_top is the partition function of the gas's vibrations there, less the lowest, and q_gas the free ideal gas's in a unit volume, both from the bottoms of their wells. Every method takes r²SCAN+rVV10's vibrations. For a dilute gas, the flux through a film is this times the difference in pressure, divided by the thickness. It leaves out other paths and tops, tunnelling, the film's own motion and any change in the film on heating. It's therefore uncertain by a power of ten at best, and by many where the barrier is high, the film is cold or the cells differ.", "median_log10_of_mol_per_m_s_Pa": {"25 °C": {"r²SCAN+rVV10": -74.0, "rev-vdW-DF2": -71.3, "PBE0-D3(BJ)": -79.8, "r²SCAN": -79.7}, "200 °C": {"r²SCAN+rVV10": -52.5, "rev-vdW-DF2": -50.8, "PBE0-D3(BJ)": -56.2, "r²SCAN": -56.1}, "400 °C": {"r²SCAN+rVV10": -41.6, "rev-vdW-DF2": -40.4, "PBE0-D3(BJ)": -44.2, "r²SCAN": -44.1}, "900 °C": {"r²SCAN+rVV10": -30.4, "rev-vdW-DF2": -29.7, "PBE0-D3(BJ)": -31.9, "r²SCAN": -31.9}}, "r²SCAN+rVV10's_in_each_cell": {"25 °C": [-78.1, -74.0, -105.9, -65.7, -57.1], "200 °C": [-55.1, -52.5, -72.5, -47.2, -41.9], "400 °C": [-43.4, -41.6, -55.5, -37.8, -34.1], "900 °C": [-31.5, -30.4, -38.3, -28.2, -26.2]}}, "by_cell": {"cell 1": {"search": "The potential tried 72 windows and relaxed 22 hops among 13 sites, in 21,634 force calls. The path repeats after 10.8 Å. DFT was run at 1 of its 4 tops, and at 0 of rival paths.", "highest_top": {"energy_above_the_free_gas_eV": {"r²SCAN+rVV10": 3.64, "rev-vdW-DF2": 3.56, "PBE0-D3(BJ)": 3.94, "r²SCAN": 3.95}, "r²SCAN+rVV10": {"zero-point_energy_above_the_free_gas's_eV": 0.05, "gas's_wavenumbers_per_cm": [180, 270, 360, 430, 1270], "gas's_bonds_Å": [1.27], "nearest_contacts_Å": "O···O 2.20, O···N 2.25, O···N 2.36, O···Si 2.41, O···Si 2.43, O···O 2.45", "gas's_Bader_charge": -0.35, "gas's_share_of_its_free_spin": 0.82, "from_its_centre_to_the_untouched_film's_nearest_atom_Å": 1.9, "film's_largest_move_Å": "N 0.46", "film's_strain_energy_eV": 1.16, "film's_bonds_changed": "none", "gas's_atoms_from_its_centre_Å": "O 0.09 -0.55 -0.30; O -0.09 0.55 0.30", "film's_atoms_within_4_Å_of_that_centre": "O -0.45 -0.51 2.19; N -2.26 -0.48 -0.11; N 1.93 0.32 -1.26; Si -1.61 0.53 -1.62; N -0.29 1.65 -1.94; Si 1.25 1.94 -1.18; Si -1.86 -1.07 1.53; Si 0.96 -1.35 2.20; Si 2.80 -0.16 0.18; O 1.39 2.51 0.36; N 2.35 -0.48 1.82; N 1.18 -2.65 1.04; O -1.59 -0.60 -2.82; Si 1.70 -0.72 -2.75; N -1.58 -2.76 1.53; Si -3.55 0.59 -0.12; N -2.95 1.62 -1.41; O 1.74 -2.30 -2.31; N 3.64 1.32 0.57; Si 2.69 2.55 1.37; N 3.60 -1.61 -0.31; Si -0.15 -3.74 1.32"}}, "barrier_to_diffusion_eV": {"r²SCAN+rVV10": 3.66, "rev-vdW-DF2": 3.46, "PBE0-D3(BJ)": 3.8, "r²SCAN": 3.66}, "the_step_across_that_top_in_r²SCAN+rVV10": {"gas's_move_Å": 6.1, "film's_largest_move_Å": 0.2, "smallest_ring_found_that_the_gas_passes_through": "Si₅N₄O", "top_above_the_minima_on_its_two_sides,_at_the_relaxations'_settings_eV": [2.66, 3.63]}}, "cell 2": {"search": "The potential tried 74 windows and relaxed 42 hops among 21 sites, in 31,247 force calls. The path repeats after 11.3 Å. DFT was run at 2 of its 6 tops, and at 5 of rival paths.", "highest_top": {"energy_above_the_free_gas_eV": {"r²SCAN+rVV10": 3.38, "rev-vdW-DF2": 3.23, "PBE0-D3(BJ)": 3.73, "r²SCAN": 3.72}, "r²SCAN+rVV10": {"it_is": "a converged saddle", "zero-point_energy_above_the_free_gas's_eV": 0.06, "gas's_wavenumbers_per_cm": [180, 240, 400, 460, 1380], "gas's_bonds_Å": [1.248], "nearest_contacts_Å": "O···N 2.22, O···O 2.26, O···O 2.40, O···Si 2.41, O···Si 2.44, O···Si 2.53", "gas's_Bader_charge": -0.26, "gas's_share_of_its_free_spin": 0.85, "from_its_centre_to_the_untouched_film's_nearest_atom_Å": 1.54, "film's_largest_move_Å": "O 0.72", "film's_strain_energy_eV": 1.52, "film's_bonds_changed": "none", "gas's_atoms_from_its_centre_Å": "O -0.45 0.06 -0.43; O 0.45 -0.06 0.43", "film's_atoms_within_4_Å_of_that_centre": "N 1.15 1.63 -0.83; O -0.48 -2.17 -0.04; O -2.27 -0.24 1.09; Si -2.00 -1.66 0.30; Si 0.78 0.75 -2.39; N -0.51 2.15 1.60; Si 0.62 2.65 0.40; Si 0.52 -2.46 1.22; Si -2.09 1.34 1.40; N 0.76 -0.96 -2.85; N -0.29 -1.86 2.63; N -2.35 2.33 0.07; O -2.75 -1.55 -1.09; N 2.25 -2.56 0.90; O -1.04 0.62 3.37; N -0.39 1.74 -3.14; Si 2.56 2.27 -1.48; O 1.99 3.05 1.24; Si -0.05 -0.64 3.82; N 2.37 1.23 -2.83"}}, "barrier_to_diffusion_eV": {"r²SCAN+rVV10": 3.08, "rev-vdW-DF2": 2.77, "PBE0-D3(BJ)": 3.23, "r²SCAN": 3.09}}, "cell 3": {"search": "The potential tried 72 windows and relaxed 24 hops among 12 sites, in 25,720 force calls. The path repeats after 15.5 Å. DFT was run at 1 of its 6 tops, and at 0 of rival paths.", "highest_top": {"energy_above_the_free_gas_eV": {"r²SCAN+rVV10": 5.3, "rev-vdW-DF2": 5.14, "PBE0-D3(BJ)": 5.61, "r²SCAN": 5.62}, "r²SCAN+rVV10": {"it_is": "a converged saddle", "zero-point_energy_above_the_free_gas's_eV": 0.06, "gas's_wavenumbers_per_cm": [170, 260, 410, 430, 1310], "gas's_bonds_Å": [1.267], "nearest_contacts_Å": "O···O 2.14, O···Si 2.31, O···N 2.31, O···N 2.40, O···N 2.43, O···Si 2.48", "gas's_Bader_charge": -0.38, "gas's_share_of_its_free_spin": 0.81, "from_its_centre_to_the_untouched_film's_nearest_atom_Å": 1.0, "film's_largest_move_Å": "O 1.12", "film's_strain_energy_eV": 2.85, "film's_bonds_changed": "none", "gas's_atoms_from_its_centre_Å": "O -0.24 -0.23 0.54; O 0.24 0.23 -0.54", "film's_atoms_within_4_Å_of_that_centre": "O 0.82 1.74 0.86; N -1.80 -0.23 -1.53; Si -1.14 -1.78 -1.18; Si -0.75 1.86 1.38; Si 2.15 0.75 1.16; N 0.47 -1.89 -1.70; N 2.48 -0.91 0.42; N -1.25 -2.40 0.45; N -2.31 1.65 0.49; Si 1.84 -2.13 -0.67; Si -2.96 0.35 -0.43; O 1.77 0.22 -2.56; O -2.33 -0.49 2.28; N -0.67 1.21 3.03; Si 0.84 -1.01 -3.14; Si -2.57 -1.77 1.36; N 2.18 0.59 2.79; Si -1.82 0.22 -3.15; O -3.51 -1.01 0.25; N 3.16 1.98 0.42; N -0.65 3.59 1.01; N 1.39 -3.57 0.25; Si -0.25 -3.79 0.73; O -0.59 -0.59 -3.78"}}, "barrier_to_diffusion_eV": {"r²SCAN+rVV10": 5.34, "rev-vdW-DF2": 5.07, "PBE0-D3(BJ)": 5.5, "r²SCAN": 5.34}}, "cell 4": {"search": "The potential tried 72 windows and relaxed 32 hops among 19 sites, in 26,033 force calls. The path repeats after 10.8 Å. DFT was run at 3 of its 7 tops, and at 2 of rival paths.", "highest_top": {"energy_above_the_free_gas_eV": {"r²SCAN+rVV10": 2.91, "rev-vdW-DF2": 2.87, "PBE0-D3(BJ)": 3.13, "r²SCAN": 3.23}, "r²SCAN+rVV10": {"it_is": "a converged saddle", "zero-point_energy_above_the_free_gas's_eV": 0.06, "gas's_wavenumbers_per_cm": [180, 220, 310, 380, 1460], "gas's_bonds_Å": [1.24], "nearest_contacts_Å": "O···N 2.36, O···O 2.37, O···N 2.45, O···Si 2.58, O···Si 2.61, O···Si 2.65", "gas's_Bader_charge": -0.23, "gas's_share_of_its_free_spin": 0.89, "from_its_centre_to_the_untouched_film's_nearest_atom_Å": 1.85, "film's_largest_move_Å": "N 0.48", "film's_strain_energy_eV": 1.11, "film's_bonds_changed": "none", "gas's_atoms_from_its_centre_Å": "O -0.47 0.26 -0.31; O 0.47 -0.26 0.31", "film's_atoms_within_4_Å_of_that_centre": "N -1.49 -1.42 0.99; O 1.26 0.70 -1.87; N 1.04 2.08 0.70; Si 1.32 2.04 -0.88; Si -0.37 2.30 1.51; Si 2.06 -0.74 -1.71; Si -2.05 -1.85 -0.61; N 0.99 -2.11 -1.64; Si -2.11 -0.24 2.03; N -1.58 -1.41 -2.23; N -1.36 1.24 2.49; O -1.59 2.67 0.41; N 3.10 -0.48 -0.30; Si -0.37 -2.47 1.94; O 0.69 -3.09 0.90; O 2.37 0.02 2.71; Si -0.23 -2.28 -2.87; Si 1.34 -3.39 -0.55; O -3.53 -1.13 -0.81; N 0.87 3.38 -1.73; N 0.57 -1.97 3.34; N -3.71 0.15 1.48"}}, "barrier_to_diffusion_eV": {"r²SCAN+rVV10": 2.45, "rev-vdW-DF2": 2.23, "PBE0-D3(BJ)": 2.5, "r²SCAN": 2.46}, "the_step_across_that_top_in_r²SCAN+rVV10": {"gas's_move_Å": 4.2, "film's_largest_move_Å": 0.3, "smallest_ring_found_that_the_gas_passes_through": "Si₆N₅O", "top_above_the_minima_on_its_two_sides,_at_the_relaxations'_settings_eV": [2.46, 0.4]}}, "cell 5": {"search": "The potential tried 72 windows and relaxed 14 hops among 16 sites, in 16,856 force calls. The path repeats after 10.6 Å. DFT was run at 2 of its 4 tops, and at 1 of rival paths.", "highest_top": {"energy_above_the_free_gas_eV": {"r²SCAN+rVV10": 2.39, "rev-vdW-DF2": 2.39, "PBE0-D3(BJ)": 2.8, "r²SCAN": 2.68}, "r²SCAN+rVV10": {"it_is": "a converged saddle", "zero-point_energy_above_the_free_gas's_eV": 0.05, "gas's_wavenumbers_per_cm": [190, 260, 370, 490, 1160], "gas's_bonds_Å": [1.292], "nearest_contacts_Å": "O···Si 1.99, O···O 2.27, O···N 2.27, O···N 2.29, O···Si 2.41, O···O 2.60", "gas's_Bader_charge": -0.49, "gas's_share_of_its_free_spin": 0.74, "from_its_centre_to_the_untouched_film's_nearest_atom_Å": 1.92, "film's_largest_move_Å": "N 0.29", "film's_strain_energy_eV": 0.94, "film's_bonds_changed": "none", "gas's_atoms_from_its_centre_Å": "O 0.23 -0.10 0.60; O -0.23 0.10 -0.60", "film's_atoms_within_4_Å_of_that_centre": "N -0.62 -2.11 -0.04; Si -1.92 -0.96 -0.61; O 1.42 1.81 0.28; Si 1.10 -2.11 -0.41; N -0.86 2.23 -1.14; O -1.04 1.97 1.54; Si -1.99 1.94 0.18; N 1.55 -1.40 -1.84; N -2.81 0.41 0.10; Si 0.67 2.90 -0.62; N 2.06 -2.06 1.17; N -2.08 -1.05 -2.38; Si 2.98 1.57 0.52; O 3.52 0.79 -0.76; Si 0.06 3.08 2.06; N 3.09 0.64 1.93; Si 2.65 -1.00 2.41; Si -1.69 -3.39 -0.22; N -3.06 -2.35 -0.06; O 1.62 3.10 -1.92"}}, "barrier_to_diffusion_eV": {"r²SCAN+rVV10": 2.78, "rev-vdW-DF2": 2.71, "PBE0-D3(BJ)": 3.06, "r²SCAN": 2.79}}}, "notes_on_the_results": {"doubts": ["The gas broke up or bonded to the film in r²SCAN+rVV10's runs at 5 of 29 sites and tops. Those runs are left out. Many starts force it into tight places, so that share isn't a likelihood. Such a reaction could hold it more tightly, or carry it through in another form. A path also has to go round any hop in which it reacts, which can make the barrier far higher.", "At cell 1's highest top, the gas has taken 0.3 of an electron, so it's partly an ion, which semilocal functionals tend to favour.", "In r²SCAN+rVV10 the gas reacts with the film on its way down from cell 2's highest top. That top is still counted, but the gas wouldn't stay whole on that path.", "In r²SCAN+rVV10 the gas reacts with the film on its way down from cell 3's highest top. That top is still counted, but the gas wouldn't stay whole on that path.", "At cell 3's highest top, the gas has taken 0.4 of an electron, so it's partly an ion, which semilocal functionals tend to favour.", "At cell 3's highest top, r²SCAN+rVV10's gap is only 0.29 eV, so another electronic state may be lower.", "In r²SCAN+rVV10 the gas reacts with the film on its way down from cell 5's highest top. That top is still counted, but the gas wouldn't stay whole on that path.", "At cell 5's highest top, the gas has taken 0.5 of an electron, so it's partly an ion, which semilocal functionals tend to favour.", "At cell 5's highest top, some of the gas's spin has passed to the film."]}, "run_times": ["r²SCAN+rVV10 relaxation and vibrations of the free gas, in VASP (2 atoms): 442 s on 16 vCPUs (AMD EPYC).", "single points in r²SCAN+rVV10, then rev-vdW-DF2, then r²SCAN, then PBE0-D3(BJ), in VASP, 16 runs (2 to 112 atoms): 340 to 3,008 s each on 16 vCPUs (AMD EPYC, Intel Xeon).", "r²SCAN+rVV10 relaxation of the film alone, in VASP, 9 runs (110 atoms): 142 to 383 s each on 16 vCPUs (AMD EPYC, Intel Xeon).", "the search for sites and paths with the learned potential PET-MAD-S 1.6, 5 runs (112 atoms): 2,770 to 7,411 s each on 16 vCPUs (AMD EPYC).", "r²SCAN+rVV10 relaxation of the gas at a site, in VASP, 12 runs (112 atoms): 312 to 628 s each on 16 vCPUs (AMD EPYC, Intel Xeon).", "r²SCAN+rVV10 search for the saddle at a top, in VASP, 17 runs (112 atoms): 490 to 3,585 s each on 16 vCPUs (AMD EPYC, Intel Xeon).", "r²SCAN+rVV10 relaxations from both sides of the highest top, in VASP, 5 runs (112 atoms): 1,612 to 4,742 s each on 16 vCPUs (AMD EPYC, Intel Xeon).", "single points in r²SCAN+rVV10, in VASP, 10 runs (110 atoms): 189 to 344 s each on 16 vCPUs (AMD EPYC, Intel Xeon).", "r²SCAN+rVV10 vibrations of the gas in the held film, in VASP, 10 runs (112 atoms): 837 to 1,905 s each on 16 vCPUs (AMD EPYC, Intel Xeon)."]}